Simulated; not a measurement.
{"formula": "Au8Si", "space_group": "I4/mmm", "property": "electric field gradients and quadrupole couplings", "method": {"name": "r²SCAN", "program": "dft", "known_error": "These runs use's own PAW data, which differ from the ground state's."}, "notes": ["The gradients are for atoms at rest. Vzz is the tensor's principal value of largest size. A coupling is the size of eQVzz/h, for the isotope's tabulated quadrupole moment Q (Stone, IAEA, INDC(NDS)-0833, 2021). A site's number counts its element's sites in the structure's order.", "Spin–orbit coupling is left out, which can move the gradients at and beside Au. In our tests it moved some heavy elements' by next to nothing, and Bi's in Bi₂Se₃ by over half."], "caution": "Some of these results are doubtful; see the notes after them.", "structure": {"cell": {"a": 8.753, "c": 4.059}, "sites": [["Au", "8h", 0.3373, 0.3373, 0], ["Au", "8i", 0.3304, 0, 0], ["Si", "2a", 0, 0, 0]], "relaxed_in": "r²SCAN", "starting_structure": "a calculated one from the Alexandria database"}, "values": {"sites": {"Au1": {"Vzz_1e21_V_per_m2": -6.82, "asymmetry": 0.11, "Vzz_axis": "at right angles to c", "isotope": "197Au", "quadrupole_coupling_size_MHz": 90.1, "highest_NQR_line_MHz": 45.2}, "Au2": {"Vzz_1e21_V_per_m2": 4.01, "asymmetry": 0.63, "Vzz_axis": "at right angles to c (along its bonds to Au and Si)", "isotope": "197Au", "quadrupole_coupling_size_MHz": 53.1, "highest_NQR_line_MHz": 28.2}, "Si": {"Vzz_1e21_V_per_m2": null}}}, "ground_state": {"method": "r²SCAN", "program": "dft", "energy_above_hull_meV_per_atom": 116, "magnetic_order": "none"}, "notes_on_the_results": {"notes": ["In 10²¹ V/m², Vzz comes out as +0.08 (asymmetry 0.00) at Si. That isn't given as a value, since it changes much with the k-points.", "By Löwdin's projections in the DFT code, Au1's d orbitals hold 9.73 electrons, and dxy + dx²−y² − (dxz + dyz)/2 − dz² is −0.02, with z along the axis of Vzz; Au2's d orbitals hold 9.76 electrons, and dxy + dx²−y² − (dxz + dyz)/2 − dz² is +0.02, with z along the axis of Vzz. These counts move charge from anions to cations, so they compare only between sites with like neighbours, and to about 0.03 electron. A positive imbalance makes Vzz more positive, but uneven p orbitals, which aren't counted, often outweigh it.", "The gradient at Au1 and Au2 is less sure than the known error says. Those of linear gold(I) were 11 to 38% too small, and those of square-planar gold(III) up to 1.9 mm/s off, most of all where the measured one is near zero."]}, "run_times": {"this_property": ["r²SCAN single point with electric field gradients (9 atoms, 2,560 k-points): 1.8 min on 4 vCPUs (Intel Xeon).", "r²SCAN single point with electric field gradients on a coarser k-mesh as a check (9 atoms, 1,296 k-points): 64 s on 4 vCPUs (Intel Xeon).", "r²SCAN single point (9 atoms, 648 k-points): 67 s on 4 vCPUs (Intel Xeon).", "Together these used 16 vCPU-minutes."]}}